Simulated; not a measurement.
{"formula": "C24H32FeN8O4", "space_group": "P-1", "property": "band gap", "method": {"name": "HSE06, without phonons or spin–orbit coupling", "program": "dft", "known_error": "In our tests on 44 magnetic insulators of 3d metals, HSE06 missed the measured gap, mostly an edge of absorption, by 0.7 eV on average, and was usually too wide."}, "notes": ["Whether the gap is direct is judged in the zone of the magnetic cell, which is twice as large as the crystal's primitive cell and folds its bands.", "Excitations within a partly filled d shell can absorb light far below this gap.", "The remaining notes are on the crystal's structure and ground state.", "r²SCAN+rVV10 can choose the wrong magnetic order, or give one to a crystal that really has none."], "caution": "The crystal's structure or ground state is in some doubt; see the notes after the results.", "structure": {"cell": {"a": 7.291, "b": 8.616, "c": 11.312, "alpha": 78.6, "beta": 89.53, "gamma": 69.92}, "sites": [["N", "2i", 0.1664, 0.593, 0.4731], ["N", "2i", 0.2022, 0.9897, 0.1311], ["N", "2i", 0.2135, 0.99, 0.8779], ["N", "2i", 0.2809, 0.4724, 1.0187], ["H", "2i", 0.0058, 0.3989, 0.6775], ["H", "2i", 0.0565, 0.2047, 0.6309], ["H", "2i", 0.0166, 0.7903, 0.5503], ["H", "2i", 0.1324, 0.6647, 0.8782], ["H", "2i", 0.1557, 0.716, 0.2908], ["H", "2i", 0.2523, 0.3407, 0.1916], ["H", "2i", 0.2485, 0.3425, 0.4516], ["H", "2i", 0.3183, 0.5222, 0.1874], ["H", "2i", 0.283, 0.2507, 0.9679], ["H", "2i", 0.2478, 0.9205, 0.4082], ["H", "2i", 0.2504, 0.9261, 0.6248], ["H", "2i", 0.2989, 0.4128, 0.8477], ["H", "2i", 0.3771, 0.3769, 0.571], ["H", "2i", 0.4293, 0.4364, 0.4179], ["H", "2i", 0.493, 0.3329, 0.1583], ["H", "2i", 0.5052, 0.2922, 0.9508], ["Fe", "1a", 0, 0, 0], ["C", "2i", 0.06, 0.6808, 0.3576], ["C", "2i", 0.1338, 0.6649, 0.57], ["C", "2i", 0.164, 0.6307, 0.9766], ["C", "2i", 0.3393, 0.4137, 0.1469], ["C", "2i", 0.3141, 0.4279, 0.4787], ["C", "2i", 0.3457, 0.3498, 0.9414], ["C", "2i", 0.3397, 0.9863, 0.1852], ["C", "2i", 0.3435, 1.0019, 0.8202], ["C", "2i", 0.3576, 0.9571, 0.4481], ["C", "2i", 0.3583, 0.9613, 0.5698], ["C", "2i", 0.5015, 0.9867, 0.2479], ["C", "2i", 0.4999, 0.9947, 0.3757], ["O", "2i", 0.0969, 0.7334, 0.0434], ["O", "2i", 0.2193, 0.6029, 0.6706]], "relaxed_in": "r²SCAN+rVV10", "starting_structure": "a measured one from the Crystallography Open Database"}, "values": {"band_gap_eV": 3.22, "gap_type": "direct", "least_direct_gap_eV": 3.22}, "ground_state": {"method": "r²SCAN+rVV10", "program": "dft", "energy_above_hull_meV_per_atom": 206, "band_gap_eV": 1.33, "magnetic_order": "antiferromagnetic"}, "notes_on_the_results": {"notes": ["The remaining notes are on the crystal's structure and ground state.", "The crystal's relaxation moved far from the starting structure."]}, "run_times": {"this_property": ["HSE06 single point with band energies (138 atoms, 4 k-points, bands at 6 k-points, spin-polarised): 3.0 min on 32 vCPUs (AMD EPYC)."]}}